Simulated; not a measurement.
{"formula": "PtSnS", "space_group": "Pca2_1", "property": "large polarons", "method": {"name": "r²SCAN, by Fröhlich's model and Feynman's solution of it, from the band masses, the Born charges and the vibrations at Γ", "program": "dft", "known_error": "In our tests on six simple semiconductors and halides, the electrons' coupling lay within 20% of the value that follows from measurements in five (listed by Devreese, arXiv:cond-mat/0004497) and was half of it in CuCl (whose measured phonon we took from memory), and holes, edges of d or f bands and compounds of Pb, Bi or Po weren't tested."}, "notes": ["Spin–orbit coupling is left out. Where an edge is made of the levels of Pt or Sn, other than s levels, it can change that carrier's mass severalfold, and the other values change with the mass.", "Masses are in electron masses, at the polar phonons' energy from each band edge, and α is the Fröhlich coupling. The model leaves out short-range forces, which can trap a carrier whatever its α.", "Here k is in the reciprocal vectors of the cell that is given."], "caution": "Some of these results are doubtful; see the notes after them.", "values": {"electron_frohlich_coupling": 0.183, "electron_polaron_binding_meV": 4.3, "electron_polaron_mass_m_e": 0.23, "hole_frohlich_coupling": null, "hole_polaron_binding_meV": null, "hole_polaron_mass_m_e": null, "mean_longitudinal_polar_phonon_meV": 24}, "structure": {"cell": {"a": 6.165, "b": 6.174, "c": 6.144}, "sites": [["Pt", "4a", 0.0072, 0.2359, 0], ["Sn", "4a", 0.1163, 0.6334, 0.1131], ["S", "4a", 0.1196, 0.1277, 0.3787]], "relaxed_in": "r²SCAN", "starting_structure": "a calculated one from the Open Quantum Materials Database"}, "ground_state": {"method": "r²SCAN", "program": "dft", "energy_above_hull_meV_per_atom": 0, "magnetic_order": "none"}, "notes_on_the_results": {"notes": ["ε∞ is 16.94 and ε₀ is 23.3, and 1/ε∞ − 1/ε₀, as a mean over directions, is 0.0160. The longitudinal polar modes that screen most lie between 12 and 33 meV.", "Electrons, at a point near k = (0.39, 0.5, 0.37): the conductivity mass is 0.22, and α uses ⟨√m⟩² = 0.22. Summed over the polar modes, α is 0.18, and with a mean phonon of 24 meV the length √(ħ/2mω) is 26.8 Å. The polaron is bound by 4.3 meV, and its mass is 0.23. Another valley at a point near k = (0, 0.1, 0), 0.14 eV further from the gap, is left out.", "Holes, at a point near k = (0.33, 0.33, 0): the conductivity mass is 0.40, and α uses ⟨√m⟩² = 0.45. Summed over the polar modes, α is 0.26, and with a mean phonon of 24 meV the length √(ħ/2mω) is 18.8 Å. The polaron is bound by 6.3 meV, and its mass is 0.42. With the band's anisotropy, the coupling is taken to add to the polaron's mass as α = 0.30 would in a round band. By direction and band, the masses run from about 0.21 to 0.85 or more, so one mass stands for them only roughly. None of these numbers for the holes counts as a value, since in r²SCAN another valley at a point near k = (0, 0.22, 0), or a flat stretch of the band, lies within 0.05 eV of their edge, and the model leaves that out.", "With so narrow a calculated gap, ε∞ and a light band's mass can be far off, and the polarons' values with them.", "The remaining notes are on the crystal's structure and ground state.", "At its size, the gap in r²SCAN is typically 20 to 40% too narrow, by our tests, and can be under half the real one."]}, "run_times": {"this_property": ["r²SCAN DFPT Γ-point phonons, permittivity and Born charges with their ground state (12 atoms, 96 k-points, 8×8×8 k-mesh for the density and further k-points of its own for the field's response): 2.3 min on 16 vCPUs (AMD EPYC).", "r²SCAN single point with band energies, 2 runs (12 atoms, 96 k-points, bands at 197 k-points): 19 to 21 s each on 16 vCPUs (AMD EPYC).", "r²SCAN single point with band energies, 8 runs (12 atoms, 96 k-points): from 23 s (bands at 1 k-point) to 30 s (bands at 17 k-points) on 4 vCPUs (AMD EPYC), summing to 3.4 min.", "Together these used 60 vCPU-minutes."]}}